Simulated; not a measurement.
{"formula": "Li4CuI5", "space_group": "R3m", "property": "effective masses", "method": {"name": "r²SCAN+rVV10 without spin–orbit coupling or phonons, as the bare bands' conductivity masses, averaged over each edge's carriers at 300 K", "program": "The DFT code and BoltzTraP2 26.3.1", "known_error": "In our tests against HSE06 with spin–orbit coupling, r²SCAN's mean masses were 8% off for the electrons of 12 semiconductors and 13% off for the holes of nine, which were mostly too light."}, "notes": ["A carrier's mass is the harmonic mean over directions.", "The distance to the next band is the least at one k-point, among the states within 0.1 eV of the edge.", "Spin–orbit coupling on its heavy atoms can change the masses markedly.", "Spin–orbit coupling splits a degenerate valence top, and can make the holes' density-of-states mass lighter.", "Values are capped at 50 mₑ. A heavier mass is only rough, and the interpolation's noise can make it far too light.", "The remaining notes are on the crystal's structure and ground state.", "r²SCAN binds monovalent Cu in halides too weakly against divalent Cu and the metal, by 0.3 to 0.5 eV for each Cu atom in our tests against measurement. So it makes the real CuCl, CuBr and CuI unstable, and halides with less Cu too stable.", "r²SCAN+rVV10 puts Cu's and Ag's filled d levels too high, so such a compound's gap is typically 1 to 2 eV too narrow, and can close."], "structure": {"cell": {"a": 4.403, "c": 54.707}, "sites": [["Li", "3a", 0, 0, 0], ["Li", "3a", 0, 0, 0.197], ["Li", "3a", 0, 0, 0.4011], ["Li", "3a", 0, 0, 0.5985], ["Cu", "3a", 0, 0, 0.7982], ["I", "3a", 0, 0, 0.0502], ["I", "3a", 0, 0, 0.2471], ["I", "3a", 0, 0, 0.4512], ["I", "3a", 0, 0, 0.6486], ["I", "3a", 0, 0, 0.8461]], "relaxed_in": "r²SCAN+rVV10", "starting_structure": "a calculated one from the Alexandria database"}, "values": {"electron_mass_mₑ": 0.33, "electron_masses_by_direction_mₑ": {"in the ab plane": 0.23, "along c": 2.5}, "electron_density_of_states_mass_mₑ": 0.41, "effective_density_of_conduction_states_at_300_K_per_cm3": 6.7e+18, "conduction_bottom_at": "Γ", "distance_to_the_next_conduction_band_eV": 1.2, "hole_mass_mₑ": 1.2, "hole_masses_by_direction_mₑ": {"in the ab plane": 0.83, "along c": "over 50"}, "hole_density_of_states_mass_mₑ": 2.4, "effective_density_of_valence_states_at_300_K_per_cm3": 9.5e+19, "valence_top_at": "Γ", "distance_to_the_next_valence_band_eV": 0.0}, "ground_state": {"method": "r²SCAN+rVV10", "program": "dft", "energy_above_hull_meV_per_atom": 17, "magnetic_order": "none"}, "notes_on_the_results": {"notes": ["Holes, whose edge lies at Γ: 0.83 mₑ in the ab plane and 47000 along c, with a harmonic mean of 1.25. Their density-of-states mass, with all bands and valleys, is 2.42 mₑ. Two bands meet at the edge, to within 5 meV."]}, "run_times": {"this_property": ["r²SCAN+rVV10 single point with band energies, 3 runs (10 atoms, 25 k-points): from 21 s (bands at 1 k-point) to 45 s (bands at 47 k-points) on 4 vCPUs (Intel Xeon), summing to 91 s.", "r²SCAN+rVV10 single point with band energies, 4 runs (10 atoms, 25 k-points): from 6 s (bands at 53 k-points) to 21 s (bands at 320 k-points) on 16 vCPUs (Intel Xeon), summing to 60 s.", "BoltzTraP2, band interpolation and Boltzmann transport (10 atoms, 4 bands, 187 irreducible k-points): 7 s on 4 vCPUs (AMD EPYC).", "Together these used 23 vCPU-minutes."]}}